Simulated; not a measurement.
{"formula": "C7H6BNO2", "space_group": "Fdd2", "property": "band gap", "method": {"name": "HSE06, without phonons or spin–orbit coupling, but for the values that name the coupling", "program": "dft", "known_error": "In our tests on crystals of molecules or rare-gas atoms, HSE06's gap was 2 to 4.6 eV narrower than our G₀W₀'s and 3.8 narrower than one measured band gap, though 0.3 above one edge of absorption."}, "notes": ["Coordinates of k are in the reciprocal axes of the conventional cell."], "structure": {"cell": {"a": 11.129, "b": 30.007, "c": 7.719}, "sites": [["C", "16b", 0.0186, 0.1426, 0], ["C", "16b", 0.0343, 0.0625, 0.9729], ["C", "16b", 0.0511, 0.4429, 0.6042], ["C", "16b", 0.0688, 0.105, 0.922], ["C", "16b", 0.0666, 0.3634, 0.6321], ["C", "16b", 0.1012, 0.4061, 0.6846], ["C", "16b", 0.1166, 0.3242, 0.7121], ["H", "16b", 0.0743, 0.0336, 0.9109], ["H", "16b", 0.0788, 0.4759, 0.6451], ["H", "16b", 0.0656, 0.0772, 0.5627], ["H", "16b", 0.0852, 0.1607, 0.5395], ["H", "16b", 0.1172, 0.234, 0.7782], ["H", "16b", 0.1354, 0.1094, 0.8208], ["B", "16b", 0.0461, 0.1912, 0.9498], ["O", "16b", 0.0097, 0.2747, 0.5436], ["O", "16b", 0.1195, 0.2023, 0.8185], ["N", "16b", 0.0919, 0.2834, 0.6762]], "relaxed_in": "r²SCAN+rVV10", "starting_structure": "a measured one from the Crystallography Open Database"}, "values": {"band_gap_eV": 4.5, "gap_type": "indirect, but nearly direct", "valence_top_at": "zone-boundary point k = (0.5, 0.5, 0.5)", "conduction_bottom_at": "Γ", "least_direct_gap_eV": 4.52, "least_direct_gap_at": "Γ", "band_gap_with_spin_orbit_eV": 4.5}, "ground_state": {"method": "r²SCAN+rVV10", "program": "dft", "energy_above_hull_meV_per_atom": 327, "band_gap_eV": 3.72, "magnetic_order": "none"}, "notes_on_the_results": {"notes": ["Spin–orbit coupling doesn't change the gap in r²SCAN on this structure, and so is taken not to change HSE06's.", "The remaining notes are on the crystal's structure and ground state.", "Its volume ends 7% smaller than in the measured structure from which it began. The calculation leaves out thermal and zero-point expansion."]}, "run_times": {"this_property": ["HSE06 single point with band energies (68 atoms, 9 k-points, bands at 5 k-points): 66 s on 16 vCPUs (Intel Xeon).", "r²SCAN single point (68 atoms, 15 k-points): 44 s on 4 vCPUs (Intel Xeon).", "r²SCAN single point (68 atoms, 64 k-points): 33 s on 16 vCPUs (Intel Xeon).", "r²SCAN single point with band energies, 2 runs (68 atoms, 15 k-points): 18 s (bands at 11 k-points) and 27 s (bands at 33 k-points) on 16 vCPUs (Intel Xeon).", "r²SCAN+SOC single point with band energies (68 atoms, 15 k-points, with a search for the band edges over many further k-points): 2.9 min on 16 vCPUs (Intel Xeon).", "Together these used 87 vCPU-minutes.", "Of these, the runs added for a study of the band edges with spin–orbit coupling (methods run: r²SCAN, r²SCAN+SOC) used 70 vCPU-minutes.", "A calculation may also rest on runs that weren't added for it."]}}